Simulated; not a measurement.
{"formula": "EuPdSbO6", "space_group": "P-31c", "property": "band gap", "method": {"name": "HSE06, without phonons or spin–orbit coupling", "program": "dft", "known_error": "We have no test on trivalent europium, whose empty 4f level may set the gap, and in our tests on three chalcogenides of divalent europium, whose gaps start from 4f levels, HSE06 was 1 to 1.5 eV narrower than the measured gap."}, "notes": ["The least direct gap is taken within one spin.", "HSE06's band edges were sought on its k-mesh, at points where the ground state's bands lie at or near their edges, and where its own levels pointed to a narrower gap. So a place that symmetry doesn't fix is usually taken from those bands, and is only rough.", "Spin–orbit coupling, which is left out, splits a partly filled f shell, and may change this gap markedly.", "Coordinates of k are in the reciprocal axes of the conventional cell.", "The remaining notes are on the crystal's structure and ground state.", "r²SCAN puts Eu's filled 4f levels too high, which narrows the gap of a compound of divalent Eu or closes it, and its volume can be 5% too small. It also binds trivalent Eu too weakly, by about 0.6 eV for each Eu atom beyond its usual error, in our test against measurement.", "r²SCAN can choose the wrong magnetic order, or give one to a crystal that really has none."], "caution": "The crystal's structure or ground state is in some doubt; see the notes after the results.", "structure": {"cell": {"a": 5.204, "c": 10.031}, "sites": [["Eu", "2b", 0, 0, 0], ["Pd", "2c", "1/3", "2/3", 0.25], ["Sb", "2d", "2/3", "1/3", 0.25], ["O", "12i", 0.0008, 0.3622, 0.6408]], "relaxed_in": "r²SCAN", "starting_structure": "a guess, made by putting other elements into another crystal's structure, and relaxing or resizing it with learned potentials"}, "values": {"band_gap_eV": 2.84, "gap_type": "indirect, but nearly direct", "valence_top_at": "near k = (0.55, −0.09, 0.25)", "conduction_bottom_at": "near k = (0.4, 0.2, 0)", "least_direct_gap_eV": 2.86, "least_direct_gap_at": "near k = (0.55, −0.09, 0.25)", "band_gap_with_spin_orbit_eV": null}, "ground_state": {"method": "r²SCAN", "program": "dft", "energy_above_hull_meV_per_atom": 0, "band_gap_eV": 0.32, "band_gap_with_spin_orbit_eV": 0.33, "magnetic_order": "ferromagnetic", "kind_of_order_is_decided_in_this_method": false}, "notes_on_the_results": {"notes": ["At their nearest, the two edges' k-points lie 0.20 Å⁻¹ apart.", "Both edges belong to the majority spin.", "HSE06 with spin–orbit coupling isn't set up here for magnets. The change that the coupling makes in r²SCAN would leave a gap of 2.85 eV, but what it does to this partly filled shell there needn't hold in HSE06.", "The remaining notes are on the crystal's structure and ground state.", "Its Eu has a moment of about 6 μB, which marks it as trivalent, or nearly so. The real trivalent ion has no moment in its ground state, since its orbital moment, which is left out here, cancels its spin. r²SCAN also puts its one empty majority-spin 4f level at or just above the Fermi level, which closes any real gap or makes it far too narrow.", "A distortion to a lower symmetry strains the crystal by up to 0.3% and shifts atoms by up to 0.01 Å, which is averaged out in the structure that is given."]}, "run_times": {"this_property": ["HSE06 single point with band energies (18 atoms, 30 k-points, bands at 8 k-points, spin-polarised): 51 s on 16 vCPUs (AMD EPYC)."]}}